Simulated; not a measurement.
{"formula": "CaI2", "space_group": "P-3m1", "property": "relaxed structure and ground state", "method": {"name": "r²SCAN0", "program": "dft", "in_general": "The crystal is relaxed with density functional theory in a plane-wave PAW code, using r²SCAN0, a hybrid of r²SCAN with a quarter of exact exchange, with spin. DFT starts from a learned potential's guess (PET-MAD or PET-OMat) where that lies near the starting structure, and from the starting structure too where the guess goes far. A few collinear magnetic orders are tried wherever a moment survives, and the relaxation keeps the starting symmetry unless such an order lowers it. All this is at 0 K, for perfectly ordered crystals, without zero-point energy, spin–orbit coupling, a Hubbard U or long-range dispersion forces. Here r²SCAN relaxes each crystal first and searches its magnetic orders. r²SCAN0 then relaxes it again on a coarser k-mesh, and its energy is corrected to the usual mesh by the change that r²SCAN shows between the two. In HSE06, where we tested it, that leaves an error of about 2 meV per atom in an insulator, and up to 20 in a metal. Where both functionals give a crystal no moments and a gap of over 0.15 eV, and r²SCAN shows that the coarser mesh displaces its structure, that is corrected in the same way.", "caveats": ["Spin–orbit coupling, which is left out, may narrow this gap. In our tests on 207 iodides, pooled over methods from PBE and r²SCAN to hybrids and G₀W₀, it took 0.2 eV off the gap in the median, and up to 0.5."]}, "values": {"volume_Å3_per_atom": 42.73, "density_g_per_cm3": 3.81, "formation_energy_eV_per_atom": -1.96, "band_gap_eV": 5.79, "least_direct_gap_eV": 6.33, "magnetic_order": "none"}, "structure": {"cell": {"a": 4.52, "c": 7.245}, "sites": [["Ca", "1a", 0, 0, 0], ["I", "2d", "1/3", "2/3", 0.2421]], "relaxed_in": "r²SCAN0", "starting_structure": "a calculated one from the Materials Project", "before_relaxation": {"space_group": "P-3m1", "cell": {"a": 4.529, "c": 7.21}, "sites": [["Ca", "1a", 0, 0, 0], ["I", "2d", "1/3", "2/3", 0.2443]]}}, "measured": ["Measured at an unlisted temperature: a = 4.480 Å and c = 6.960 Å (Wyckoff, Crystal Structures, volume 1, 1963; COD 9009097). The relaxed volume is 6.0% larger. Only the cell is compared, since that entry's coordinates are uncertain."], "notes_on_the_results": {"notes": ["Relaxed CaI₂: space group P-3m1, 3 atoms in the primitive cell, 42.73 Å³ per atom, 3.81 g/cm³", "Neighbours: Ca has 6 I at 3.14 Å [CaI₆ octahedron]. I has 3 Ca at 3.14 Å.", "The strongest bonds, judged by their lengths, form layers, and the shortest contact between those is I–I at 4.56 Å.", "Formation energy: −1.960 eV per atom, from fcc Ca (space group Fm-3m) and solid I₂ (space group Cmce).", "Magnetism: no moments.", "r²SCAN had relaxed the crystal to 42.72 Å³ per atom.", "Band gap (r²SCAN0): 5.79 eV, indirect, from Γ to M. The least direct gap is 6.33 eV, at Γ. Spin–orbit coupling, which is left out, may narrow this gap. In our tests on 207 iodides, pooled over methods from PBE and r²SCAN to hybrids and G₀W₀, it took 0.2 eV off the gap in the median, and up to 0.5. On this structure r²SCAN's gap is 4.16 eV, and its least direct gap is 4.77 eV."]}, "run_times": {"this_calculation": ["r²SCAN single point, 3 runs (3 atoms): from 1 s (36 k-points) to 5 s (100 k-points, spin-polarised) on 4 vCPUs (AMD EPYC), summing to 9 s.", "r²SCAN relaxation, 2 runs (3 atoms): 12 s (320 k-points, 3 steps) and 13 s (100 k-points, 7 steps) on 4 vCPUs (Intel Xeon).", "r²SCAN0 relaxation (3 atoms, 36 k-points, 4 steps): 30 s on 16 vCPUs (Intel Xeon).", "r²SCAN single point with band energies, 2 runs (3 atoms, 100 k-points): 4 s (bands at 33 k-points) and 5 s (bands at 68 k-points) on 4 vCPUs (Intel Xeon).", "r²SCAN0 single point with band energies (3 atoms, 48 k-points, bands at 1 k-point): 5 s on 16 vCPUs (AMD EPYC).", "Together these used 12 vCPU-minutes."]}}